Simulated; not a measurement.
{"material": "amorphous Si₈₀B₂₀ oxynitride with 72% N", "nominal_atomic_percent": {"B": 8.34, "N": 41.96, "O": 16.32, "Si": 33.37}, "how_its_cells_were_made": "The learned potential PET-MAD-S 1.6 cooled 6 melts of about 102 atoms (starting temperature 4000 to 4300 K) at 110 to 120 K/ps, with its pressure corrected to DFT's, to 45% of their starting temperature, and then to 300 K in a few ps. VASP, in r²SCAN+rVV10 without spin, then relaxed each glass's atoms and volume at 0 K. Springs kept the hot anions from pairing. So fast a quench leaves more disorder than a real glass has, and the composition may really crystallise or unmix.", "cell": "Number 5 of 6. One cell's values scatter about the glass's.", "atoms_in_the_cell": {"B": 8, "N": 42, "O": 17, "Si": 34}, "structure": {"method": "A learned potential's quench, last relaxed in r²SCAN+rVV10 by our DFT code.", "cubic_cell_side_angstrom": 10.485, "positions_angstrom": {"B": [[5.96, 7.67, 8.63], [7.76, 7.95, 4.62], [5.3, 8.54, 10.13], [5.0, 0.33, 3.83], [6.34, 2.77, 10.18], [7.89, 6.14, 8.13], [2.43, 0.54, 7.46], [8.96, 9.79, 1.44]], "N": [[0.11, 3.26, 1.71], [8.74, 7.36, 8.42], [6.64, 4.3, 10.21], [4.6, 6.24, 6.03], [10.1, 0.05, 1.93], [1.89, 1.82, 7.17], [1.96, 6.36, 4.87], [8.51, 1.85, 3.2], [10.1, 5.56, 3.99], [9.86, 1.47, 8.1], [1.56, 10.28, 4.0], [6.5, 6.48, 8.01], [4.57, 7.96, 9.02], [6.59, 8.67, 9.46], [5.95, 3.92, 7.09], [4.32, 5.58, 0.93], [8.99, 8.53, 0.62], [4.74, 2.9, 10.03], [4.17, 1.01, 4.83], [2.46, 7.44, 7.5], [5.18, 3.57, 4.3], [0.12, 9.09, 7.28], [0.08, 6.22, 6.91], [0.45, 8.03, 3.08], [9.08, 5.63, 1.38], [4.88, 8.43, 1.01], [5.31, 6.49, 3.31], [2.3, 10.22, 8.71], [1.39, 1.7, 10.12], [0.41, 3.77, 9.05], [6.3, 1.9, 1.06], [6.85, 6.66, 0.98], [1.47, 5.65, 2.12], [4.23, 9.79, 3.24], [8.95, 7.79, 5.45], [2.08, 9.65, 1.22], [7.79, 2.67, 5.96], [4.12, 5.32, 8.65], [0.61, 4.0, 6.32], [8.49, 4.79, 7.89], [7.25, 2.21, 8.96], [8.18, 7.69, 3.23]], "O": [[10.45, 1.93, 4.97], [6.51, 8.21, 5.1], [6.25, 0.75, 3.59], [7.7, 10.24, 1.65], [2.62, 10.03, 6.46], [8.62, 10.11, 8.82], [3.78, 8.3, 5.14], [6.85, 4.35, 2.34], [9.02, 1.7, 0.37], [2.35, 4.11, 0.3], [7.0, 5.07, 4.84], [3.8, 2.33, 2.35], [2.27, 6.71, 10.14], [8.81, 0.24, 5.89], [2.4, 2.99, 4.59], [3.9, 0.57, 0.35], [3.04, 7.62, 2.56]], "Si": [[8.26, 8.58, 9.55], [5.18, 7.34, 4.79], [9.68, 7.28, 3.95], [10.37, 4.94, 2.32], [0.94, 9.68, 2.6], [8.31, 7.25, 1.59], [3.58, 9.06, 1.88], [9.67, 7.62, 7.01], [6.44, 3.64, 5.49], [7.44, 5.05, 0.99], [4.89, 4.57, 10.07], [1.75, 6.92, 3.21], [3.07, 10.13, 4.59], [10.24, 4.7, 7.72], [7.47, 3.34, 7.66], [5.28, 6.86, 1.6], [2.6, 5.61, 0.85], [7.14, 1.15, 2.32], [1.27, 2.59, 5.69], [3.87, 2.49, 4.01], [9.71, 1.76, 1.93], [9.56, 10.47, 7.3], [1.0, 3.28, 0.18], [5.99, 4.92, 3.56], [0.59, 5.46, 5.44], [5.28, 5.43, 7.39], [8.62, 1.35, 9.34], [4.6, 1.95, 0.93], [1.8, 9.0, 7.6], [2.34, 0.28, 10.39], [3.32, 6.82, 8.9], [0.86, 2.18, 8.53], [8.83, 1.7, 4.97], [3.07, 7.0, 5.98]]}}, "density": {"method": "The volume that VASP's r²SCAN+rVV10 gave after the learned potential's quench.", "known_error": "It was 4% from the measured density (root mean square) in 45 oxide glasses and dense films.", "g_per_cm3": 2.74}, "thermal_conductivity": {"method": "Calculated by the harmonic theory of Allen and Feldman, in r²SCAN+rVV10 without spin, by our plane-wave PAW DFT code. That relaxed the cell's atoms again at its volume, to 0.003 eV/Å, and found its force constants by perturbation theory, at 500 eV and Γ. They were interpolated to 4×4×4 wavevectors, with the long-ranged forces of the Born charges. A mode's diffusivity sums its couplings to the others by the heat flux, and we gave that sum's delta function a Gaussian's standard deviation of 1.9 meV, which is four spacings of the lower half of the modes. The modes have Bose–Einstein statistics, and the structure is frozen at every temperature. Anharmonicity, the long free paths of sound waves, any electrons' heat and a film's interfaces are left out.", "known_error": "It usually reads low, and it failed its check on films. For about 55 bulk oxide glasses at room temperature, it gave a median 0.8 of the measured value, and 0.65 to 1.1 for eight in ten. About a quarter of those were measured as diffusivities, which we multiplied by our own heat capacities. For 19 oxide and nitride films the median was 0.8 too, but that range was 0.5 to 1.6, and it predicted the changes between one laboratory's films no better than assuming none. In–Zn and In–Ga–Zn oxides read 0.45 to 0.75, and no oxide of Hf or Zr could be checked. Other temperatures are nearly unchecked, and the cold values can be much lower still, as Si₃N₄'s was at 100 K.", "cautions": ["Some of these results are doubtful; see the notes after them."], "at_300_k_w_per_m_k": 1.17, "along_x_y_and_z_at_300_k_w_per_m_k": [1.24, 1.06, 1.22], "by_temperature_w_per_m_k": {"100 K": 0.436, "150 K": 0.695, "200 K": 0.897, "250 K": 1.05, "300 K": 1.17, "400 K": 1.34, "500 K": 1.44, "600 K": 1.51}, "notes_on_the_results": {"cautions": ["In this cell, halving or doubling the Gaussian changes the value at 100 K by 14%."]}}, "dielectric_response": {"method": "Perturbation theory in r²SCAN+rVV10 by our DFT code, on a shifted 2×2×2 mesh, with the ions' part from the harmonic modes at Γ. One soft mode can dominate that part in a cell.", "known_error": "These weren't themselves checked against measurements. In 356 oxide cells both constants were a median 2% above those of a method in VASP, whose static constant erred by about 25% against measured oxides. That one was 1.6 to 1.8 times too high for five of nine films with much La or Zr, and only 0.4 to 0.6 of the four highest measured constants, those of Nb₂O₅, SrTa₂O₆, LaLuO₃ and a bismuth borate.", "electronic_dielectric_constant": 3.42, "static_dielectric_constant": 6.57, "mean_born_charges_e": {"B": 1.99, "N": -2.22, "O": -1.95, "Si": 3.25}}, "run_times": ["r²SCAN+rVV10 relaxation, perturbation theory with a field and Allen–Feldman sums in our DFT code (101 atoms): 339 s on 16 vCPUs (AMD EPYC)."]}